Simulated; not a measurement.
{"material": "amorphous Sb₅₃Ge₁₄Se₃₃", "nominal_atomic_percent": {"Ge": 14.0, "Sb": 53.0, "Se": 33.0}, "how_its_cells_were_made": "A learned potential (a NEP) cooled 6 melts of about 100 atoms (starting temperature 1200 K) at 0.7 K/ps, under 0.3 GPa, and another, PET-MAD, annealed them. VASP, in r²SCAN+rVV10 without spin, then relaxed each glass's atoms and volume at 0 K. The melts were cooled under a load, which was chosen to bring six trial glasses near their measured densities. So fast a quench leaves more disorder than a real glass has, and the composition may really crystallise or unmix.", "cell": "Number 5 of 6. One cell's values scatter about the glass's.", "atoms_in_the_cell": {"Ge": 14, "Sb": 52, "Se": 32}, "structure": {"method": "A learned potential's quench, last relaxed in r²SCAN+rVV10 by our DFT code.", "cubic_cell_side_angstrom": 14.274, "positions_angstrom": {"Ge": [[7.08, 9.37, 7.35], [3.59, 5.62, 12.8], [7.56, 0.49, 1.18], [5.88, 9.81, 4.17], [4.57, 10.62, 0.81], [10.75, 7.48, 1.44], [2.37, 9.23, 12.44], [0.94, 13.78, 5.4], [6.44, 13.26, 2.86], [13.59, 14.1, 7.31], [2.78, 3.76, 11.24], [6.0, 5.74, 9.64], [8.31, 12.28, 5.73], [4.46, 6.42, 4.83]], "Sb": [[12.18, 11.59, 5.39], [10.15, 0.82, 12.47], [2.42, 7.97, 1.89], [13.02, 6.96, 10.62], [11.69, 9.5, 3.12], [7.82, 12.8, 10.12], [6.07, 3.28, 10.64], [1.08, 13.11, 10.7], [9.89, 4.99, 10.24], [1.46, 7.05, 13.6], [7.68, 3.92, 7.04], [11.28, 14.08, 3.94], [11.23, 0.95, 8.03], [12.99, 0.06, 12.55], [13.13, 5.72, 4.21], [4.07, 3.09, 6.8], [1.18, 3.27, 6.58], [4.0, 5.87, 7.83], [9.36, 0.99, 5.77], [6.8, 0.24, 8.04], [2.24, 10.97, 7.53], [12.72, 2.23, 4.23], [10.33, 12.58, 8.74], [13.26, 11.88, 14.12], [9.74, 8.12, 4.85], [12.93, 9.32, 7.36], [0.41, 11.67, 3.85], [13.04, 2.6, 10.34], [10.83, 3.59, 12.89], [8.48, 2.33, 9.36], [1.28, 1.79, 4.08], [7.66, 5.91, 2.04], [0.25, 1.8, 0.02], [11.62, 11.36, 11.03], [2.96, 5.24, 2.76], [5.34, 13.13, 12.2], [6.69, 1.31, 13.05], [0.84, 8.32, 9.2], [12.35, 4.91, 8.71], [8.24, 6.47, 8.33], [12.23, 2.95, 1.37], [11.09, 8.91, 9.54], [0.28, 3.98, 12.39], [4.28, 8.86, 8.06], [10.47, 11.52, 0.61], [5.43, 2.55, 3.49], [10.22, 0.11, 1.0], [9.08, 6.92, 12.42], [4.39, 1.49, 9.15], [4.56, 9.55, 10.91], [0.93, 1.27, 8.98], [3.99, 2.2, 13.8]], "Se": [[2.42, 10.98, 14.17], [11.46, 6.98, 13.44], [9.53, 10.94, 12.54], [4.76, 4.89, 0.57], [3.01, 14.09, 12.98], [5.79, 0.32, 4.79], [6.01, 11.42, 6.22], [8.31, 11.82, 3.33], [9.5, 10.16, 6.47], [11.56, 7.14, 6.51], [8.44, 8.3, 1.27], [13.95, 13.29, 1.93], [1.28, 5.68, 5.27], [3.72, 8.74, 4.96], [0.41, 9.98, 11.26], [3.02, 13.23, 6.45], [13.66, 5.14, 1.64], [7.83, 2.51, 2.45], [6.84, 6.35, 4.59], [4.06, 1.06, 1.86], [3.34, 11.9, 9.7], [13.85, 8.22, 3.77], [7.53, 10.24, 9.63], [9.95, 3.63, 5.79], [13.87, 12.09, 8.69], [2.02, 5.49, 9.56], [8.43, 4.58, 13.47], [6.45, 11.61, 14.06], [4.47, 11.72, 2.98], [5.49, 6.96, 11.74], [10.16, 5.45, 2.69], [4.93, 8.3, 1.09]]}}, "density": {"method": "The volume that VASP's r²SCAN+rVV10 gave after the learned potential's quench.", "known_error": "It was about 4% under the measured density in 32 chalcogenide glasses and films.", "g_per_cm3": 5.64}, "thermal_conductivity": {"method": "Calculated by the harmonic theory of Allen and Feldman, in r²SCAN+rVV10 without spin, by our plane-wave PAW DFT code. That relaxed the cell's atoms again at its volume, to 0.003 eV/Å, and found its force constants by perturbation theory, at 300 eV and Γ. They were interpolated to 4×4×4 wavevectors. The long-ranged forces of the Born charges are left out in this cell, where the filled and empty levels at that k-point, which may be a defect's, lie within 0.5 eV, and the levels there are smeared by 0.05 eV. A mode's diffusivity sums its couplings to the others by the heat flux, and we gave that sum's delta function a Gaussian's standard deviation of 0.36 meV, which is four spacings of the lower half of the modes. The modes have Bose–Einstein statistics, and the structure is frozen at every temperature. Anharmonicity, the long free paths of sound waves, any electrons' heat and a film's interfaces are left out.", "known_error": "It usually reads low, and it failed its check on changes. For about 35 chalcogenide glasses and films at room temperature, it gave a median of about 0.75 of the measured value, and 0.6 to 1.15 for eight in ten. Most bulk selenides read about 0.7, as did Ge₂Sb₂Te₅, the best-measured film, while one laboratory's films and two Te-rich glasses mostly read high. It followed the changes among bulk Ge–Ga–Se glasses, but among like tellurides it did worse than assuming none. Other temperatures are unchecked, and many such glasses soften or crystallise below 600 K.", "at_300_k_w_per_m_k": 0.17, "along_x_y_and_z_at_300_k_w_per_m_k": [0.154, 0.171, 0.184], "by_temperature_w_per_m_k": {"100 K": 0.157, "150 K": 0.164, "200 K": 0.167, "250 K": 0.169, "300 K": 0.17, "400 K": 0.17, "500 K": 0.171, "600 K": 0.171}}, "run_times": ["r²SCAN+rVV10 relaxation, perturbation theory and Allen–Feldman sums in our DFT code (98 atoms): 866 s on 16 vCPUs (AMD EPYC)."]}